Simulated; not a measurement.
{"formula": "Ca10Al6Ge9", "space_group": "R-3m", "property": "orbital make-up of the electronic states", "method": {"name": "r²SCAN, with Löwdin's projections of the states", "program": "our DFT code", "known_error": "In our tests on 61 crystals, our DFT code and VASP agreed within 0.05 eV on a centre and 1 point on a share nine times in ten, but another choice of orbitals often changes a share by 10 to 60% of itself, and typically moves a centre by 0.1 eV, or by 0.3 for an early metal's d and 0.7 for a metal's p."}, "notes": ["Our DFT code projects the states on free atoms' orbitals, made orthogonal by Löwdin's method, and our own script averages over energy, so counts and shares are approximate.", "A shell's centre is the mean energy of the middle 80% of its filled states, over all its element's atoms, and its marks are the means around their 10% and 90% points. Its count includes its share of the bonds, so a formally empty shell has one too.", "Energies are from the valence-band top, and states are counted down to −17 eV. A shell may have gaps between its marks, so its centre is a mean and needn't be a level. Weight in a distant band can pull a mark far out, and the centre too.", "The shares of the highest filled and the lowest empty state are means over any states that are degenerate with them. Those within 0.3 eV can differ, since a flatter band nearby can outweigh that state.", "The rest of the states lies in shells that aren't named, such as most elements' outer s, or in no orbital, as between the atoms. Most metals' empty p shells aren't projected on, so their neighbours' counts and shares take in part of that weight.", "The empty d shell of Ca is projected on for the shares, and not for the counts.", "The d shell of Ca is wide enough to take in part of the neighbours' states, so its weight in the filled states can be too high."], "caution": "The crystal's structure or ground state is in some doubt; see the notes after the results.", "values": {"filled_shells": {"Al 3p": {"electrons_per_atom": 2.2, "centre_eV": -4.11, "lower_mark_eV": -9.0, "upper_mark_eV": -1.4}, "Ge 4s": {"electrons_per_atom": 1.5, "centre_eV": -8.48, "lower_mark_eV": -10.0, "upper_mark_eV": -4.0}, "Ge 4p": {"electrons_per_atom": 3.8, "centre_eV": -2.28, "lower_mark_eV": -4.8, "upper_mark_eV": -0.9}}, "shares_within_0.3_eV_of_the_valence_band_top_percent": {"Ge 4p": 64, "Ca 3d": 21, "Al 3p": 5, "Ge 4s": 2, "the rest": 7}, "shares_within_0.3_eV_of_the_conduction_band_bottom_percent": {"Ca 3d": 43, "Al 3p": 13, "Ge 4p": 12, "Ge 4s": 4, "the rest": 29}, "shares_of_the_highest_filled_state_percent": {"Ge 4p": 60, "Ca 3d": 16, "Al 3p": 9, "Ge 4s": 4, "the rest": 11}, "shares_of_the_lowest_empty_state_percent": {"Ca 3d": 45, "Ge 4p": 13, "Al 3p": 5, "Ge 4s": 3, "the rest": 34}}, "structure": {"cell": {"a": 13.879, "c": 21.024}, "sites": [["Ca", "3a", 0, 0, 0], ["Ca", "3b", 0, 0, 0.5], ["Ca", "18f", 0.2917, 0, 0], ["Ca", "18g", 0.2916, 0, 0.5], ["Ca", "18h", 0.098, 0.902, 0.2464], ["Al", "18h", 0.0705, 0.9295, 0.6445], ["Al", "18h", 0.096, 0.904, 0.8733], ["Ge", "18h", 0.1065, 0.8935, 0.0978], ["Ge", "18h", 0.1082, 0.8918, 0.4038], ["Ge", "18h", 0.1344, 0.8656, 0.7558]], "relaxed_in": "r²SCAN", "starting_structure": "a calculated one from the Materials Project"}, "ground_state": {"method": "r²SCAN", "program": "our DFT code", "energy_above_hull_meV_per_atom": 0, "magnetic_order": "none"}, "notes_on_the_results": {"notes": ["The remaining notes are on the crystal's structure and ground state.", "In r²SCAN, a gap as narrow as this crystal's is often half the real one, or less."]}, "run_times": {"this_property": ["Our DFT code, r²SCAN single point with density of states, 2 runs (50 atoms, 3×3×3 k-mesh, 6×6×6 k-mesh for the density of states): 2.5 to 2.7 min each on 16 vCPUs (AMD EPYC).", "Of these, the runs added for the analysis of the shells (methods run: r²SCAN) used 41 vCPU-minutes.", "Of these, the runs added for the analysis of the band edges (methods run: r²SCAN) used 44 vCPU-minutes.", "A calculation may also rest on runs that weren't added for it."]}}